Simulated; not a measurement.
{"formula": "Pd3InAl2", "space_group": "P4/mmm", "property": "orbital make-up of the electronic states", "method": {"name": "r²SCAN, with Löwdin's projections of the states", "program": "our DFT code", "known_error": "In our tests on 61 crystals, our DFT code and VASP agreed within 0.05 eV on a centre and 1 point on a share nine times in ten, but another choice of orbitals often changes a share by 10 to 60% of itself, and typically moves a centre by 0.1 eV, or by 0.3 for an early metal's d and 0.7 for a metal's p."}, "notes": ["Our DFT code projects the states on free atoms' orbitals, made orthogonal by Löwdin's method, and our own script averages over energy, so counts and shares are approximate.", "A shell's centre is the mean energy of the middle 80% of its filled states, over all its element's atoms, and its marks are the means around their 10% and 90% points. Its count includes its share of the bonds, so a formally empty shell has one too.", "Energies are from the Fermi level, and states are counted down to −12 eV, or −17 for In 5s, In 5p and Al 3p. A shell may have gaps between its marks, so its centre is a mean and needn't be a level. Weight in a distant band can pull a mark far out, and the centre too.", "Densities of states are of both spins, and are converged to about 5%, except beside narrow peaks and in dips. Those at the Fermi level are averaged over about 0.1 eV, so beside a steep edge they take in its tail.", "The rest of the states lies in shells that aren't named, such as most elements' outer s, or in no orbital, as between the atoms. Most metals' empty p shells aren't projected on, so their neighbours' counts and shares take in part of that weight.", "These states are calculated without spin–orbit coupling, which would split In 5p."], "values": {"filled_shells": {"Pd 4d": {"electrons_per_atom": 9.4, "centre_eV": -3.88, "lower_mark_eV": -5.8, "upper_mark_eV": -2.2}, "In 5s": {"electrons_per_atom": 1.0, "centre_eV": -6.8, "lower_mark_eV": -9.4, "upper_mark_eV": -2.1}, "In 5p": {"electrons_per_atom": 2.1, "centre_eV": -3.96, "lower_mark_eV": -8.0, "upper_mark_eV": -0.7}, "Al 3p": {"electrons_per_atom": 2.1, "centre_eV": -4.29, "lower_mark_eV": -7.9, "upper_mark_eV": -0.7}}, "states_at_the_fermi_level_per_eV_per_atom": 0.25, "mean_states_per_eV_per_atom_in_ranges_from_the_fermi_level": {"−1.5 to 0 eV": 0.38, "−0.3 to 0 eV": 0.28, "0 to 0.3 eV": 0.24, "0 to 1.5 eV": 0.23}, "shares_at_the_fermi_level_percent": {"Al 3p": 32, "Pd 4d": 31, "In 5p": 17, "In 5s": 4, "the rest": 15}, "states_at_the_fermi_level_per_eV_per_atom_of_its_element": {"Pd 4d": 0.16, "In 5s": 0.069, "In 5p": 0.27, "Al 3p": 0.24}}, "structure": {"cell": {"a": 3.091, "c": 9.61}, "sites": [["Pd", "1a", 0, 0, 0], ["Pd", "2g", 0, 0, 0.303], ["In", "1d", 0.5, 0.5, 0.5], ["Al", "2h", 0.5, 0.5, 0.157]], "relaxed_in": "r²SCAN", "starting_structure": "a calculated one from the Alexandria database"}, "ground_state": {"method": "r²SCAN", "program": "our DFT code", "energy_above_hull_meV_per_atom": 17, "magnetic_order": "none"}, "notes_on_the_results": {"notes": ["Within 1.5 eV of the Fermi level the density of states, per eV and atom and averaged over about 0.1 eV, is highest (0.53) at −1.00 eV. It stays above half of that from −1.58 to −0.08 eV, which reaches beyond those 1.5 eV. Within 1.5 eV of the Fermi level it is lowest (0.18) at the upper end of that range."]}, "run_times": {"this_property": ["Our DFT code, r²SCAN single point with density of states (6 atoms, 576 k-points, 3,087-point k-mesh for the density of states): 23 s on 4 vCPUs (AMD EPYC)."]}}